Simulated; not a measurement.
{"formula": "LaAuSb2", "space_group": "P4/nmm", "property": "relaxed structure and ground state", "method": {"name": "AM05", "program": "VASP 6.6.1", "in_general": "The crystal is relaxed with density functional theory in VASP, a plane-wave PAW code, using AM05, a GGA functional, with spin. DFT starts from a learned potential's guess (PET-MAD or PET-OMat) where that lies near the starting structure, and from the starting structure too where the guess goes far. A few collinear magnetic orders are tried wherever a moment survives, and the relaxation keeps the starting symmetry unless such an order lowers it. All this is at 0 K, for perfectly ordered crystals, without zero-point energy, spin–orbit coupling, a Hubbard U or long-range dispersion forces. VASP gives the energies, forces and stresses, and our own optimiser moves the atoms and the cell, with the stress corrected for the finite cutoff."}, "values": {"volume_Å3_per_atom": 25.27, "density_g_per_cm3": 9.52, "formation_energy_eV_per_atom": -0.797, "band_gap_eV": 0.0, "magnetic_order": "none"}, "structure": {"origin_choice": 2, "cell": {"a": 4.421, "c": 10.344}, "sites": [["La", "2c", 0.25, 0.25, 0.2519], ["Au", "2a", 0.75, 0.25, 0], ["Sb", "2b", 0.75, 0.25, 0.5], ["Sb", "2c", 0.25, 0.25, 0.828]], "relaxed_in": "AM05", "starting_structure": "a measured one from the Crystallography Open Database", "before_relaxation": {"space_group": "P4/nmm", "origin_choice": 2, "cell": {"a": 4.436, "c": 10.432}, "sites": [["La", "2c", 0.25, 0.25, 0.2468], ["Au", "2a", 0.75, 0.25, 0], ["Sb", "2b", 0.75, 0.25, 0.5], ["Sb", "2c", 0.25, 0.25, 0.8306]]}}, "measured": ["Measured at an unlisted temperature: a = 4.436 Å and c = 10.432 Å (Journal of Alloys and Compounds 245, 5, 1996; COD 1510213). The relaxed volume is 1.5% smaller. In the measured cell, the relaxed fractional coordinates put every atom within 0.06 Å of its measured place."], "notes_on_the_results": {"notes": ["Relaxed LaAuSb₂: space group P4/nmm, 8 atoms in the primitive cell, 25.27 Å³ per atom, 9.52 g/cm³", "Neighbours: La has 8 Sb (4 at 3.23 and 4 at 3.39 Å) and 4 Au at 3.42 Å [distorted cuboctahedron]. Au has 4 Sb at 2.84 Å, 4 Au at 3.13 Å and 4 La at 3.42 Å. Sb1 has 4 Sb at 3.13 Å and 4 La at 3.39 Å. Sb2 has 4 Au at 2.84 Å and 4 La at 3.23 Å.", "Formation energy: −0.797 eV per atom, from double hcp La (space group P6_3/mmc), fcc Au (space group Fm-3m) and rhombohedral Sb (space group R-3m).", "Magnetism: no moments. No lower state came from starting with parallel spins.", "Band gap (AM05): none, so it is a metal. The density of states at the Fermi level, averaged over about 0.1 eV, is 0.31 per eV per atom."]}, "run_times": {"this_calculation": ["VASP, AM05 single point, 4 runs (8 atoms): from 65 s (128 k-points, spin-polarised, light settings) to 3.0 min (256 k-points) on 16 vCPUs, summing to 6.8 min.", "The learned potential PET-OMat, finite-difference Hessian to precondition DFT's relaxation, 2 runs (8 atoms): 10 to 11 s each on 4 vCPUs (AMD EPYC).", "VASP, AM05 relaxation, 2 runs (8 atoms, 4 steps): 2.1 min (100 k-points) and 5.7 min (256 k-points) on 16 vCPUs.", "VASP, AM05 single point with band energies (8 atoms, 256 k-points, bands at 72 k-points): 3.1 min on 16 vCPUs (AMD EPYC).", "Together these used 4.8 vCPU-hours."]}}